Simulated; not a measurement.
{"formula": "EuRe2O8", "space_group": "P-3m1", "property": "effective masses", "method": {"name": "r²SCAN+rVV10 without spin–orbit coupling or phonons, as the bare bands' conductivity masses, averaged over each edge's carriers at 300 K", "program": "The DFT code and BoltzTraP2 26.3.1", "known_error": "Our tests don't cover masses that fail their checks, or that are from a gap under 0.1 eV."}, "notes": ["Carrier masses, by BoltzTraP2 on the DFT code's bands in r²SCAN+rVV10 without spin–orbit coupling, whose gap is 0.08 eV. They are averaged over the carriers in all of a band edge's valleys at 300 K, with one relaxation time. The figures in these notes are only a guide, and aren't given as values.", "Values are capped at 50 mₑ. A heavier mass is only rough, and the interpolation's noise can make it far too light.", "r²SCAN+rVV10 puts europium's filled 4f states too high, so the holes here may be theirs where a real crystal's aren't.", "The remaining notes are on the crystal's structure and ground state.", "r²SCAN can make the volume of a compound of divalent Eu 5% too small.", "r²SCAN puts europium's filled 4f states too high, so the real gap may be much wider than r²SCAN's.", "r²SCAN+rVV10 can choose the wrong magnetic order, or give one to a crystal that really has none."], "caution": "Some of these results are doubtful; see the notes after them.", "structure": {"cell": {"a": 6.465, "c": 4.835}, "sites": [["Eu", "1a", 0, 0, 0], ["Re", "2d", "1/3", "2/3", 0.3632], ["O", "2d", "1/3", "2/3", 0.7175], ["O", "6i", 0.1852, 0.8148, 0.2553]], "relaxed_in": "r²SCAN+rVV10", "starting_structure": "a calculated one from the Materials Project"}, "values": {"electron_mass_mₑ": null, "hole_mass_mₑ": null}, "ground_state": {"method": "r²SCAN+rVV10", "program": "dft", "energy_above_hull_meV_per_atom": 2, "magnetic_order": "ferromagnetic", "kind_of_order_is_decided_in_this_method": false}, "notes_on_the_results": {"notes": ["Electrons, whose edge lies at A: 0.78 mₑ in the ab plane and 2.00 along c, with a harmonic mean of 0.97. Their density-of-states mass, that of one band with both spins which would hold as many carriers as all their valleys do, is 0.96 mₑ. Two bands of one spin meet at the edge, to within 5 meV. The other spin's edge lies about 0.21 eV higher.", "Holes, whose edge lies at M: 17.9 mₑ in the ab plane and 120 along c, with a harmonic mean of 25.0. Their density-of-states mass, that of one band with both spins which would hold as many carriers as all their valleys do, is 18.9 mₑ. At the edge's own wavevector, the next band of its spin lies 0.05 eV lower. Among the states within 0.1 eV of the edge, that vertical distance falls to zero. The other spin's edge lies about 4.09 eV lower.", "With a gap under 0.1 eV the masses are unsure, since a slight error in the levels could close it, or change a light mass greatly.", "The remaining notes are on the crystal's structure and ground state.", "The crystal's relaxation began in space group P-3 with 11 atoms in the primitive cell, and ended within 0.03 Å of the higher symmetry of space group P-3m1.", "The magnetic order is undecided, since the lowest states are too close to rank with confidence."]}, "run_times": {"this_property": ["r²SCAN+rVV10 single point with band energies, 5 runs (11 atoms, 576 k-points, spin-polarised): from 11 s (bands at 53 k-points) to 25 s (bands at 320 k-points) on 16 vCPUs (AMD EPYC), summing to 87 s.", "BoltzTraP2, band interpolation and Boltzmann transport (11 atoms, 11 bands, 204 irreducible k-points): 7 s on 4 vCPUs (AMD EPYC).", "Together these used 24 vCPU-minutes."]}}